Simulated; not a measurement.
{"formula": "W17O47", "space_group": "P2/m", "property": "surface energy and work function", "of": {"face": "(1 0 0)", "termination": "O, with W at 0.09 Å, O at 0.22 Å, O at 0.77 Å and WO2 at 1.03 Å beneath it as cut"}, "method": {"name": "r²SCAN on a slab", "program": "dft", "known_error": "In our r²SCAN tests, work functions were 0.2 eV too low on average and up to 0.7 (37 faces of 16 crystals), and five elements' mean surface energies within 21% of measurement; compounds' are untested."}, "notes": ["The surface stress is rough: in our test on one face of a metal, it went from 0.8 to 1.9 N/m with the mesh and the thickness.", "The cut breaks 8.4 W–O (1.82 to 2.14 Å) bonds per nm², for the two new faces together.", "The slab's atoms weren't shaken in DFT, so any distortion that orders the orbitals at the face may have been missed. In our tests with a U on six faces whose ions have a choice of orbitals, shaking lowered two surface energies, by 12 and 23%.", "The slab is bare and stoichiometric. A learned potential (PET-OMat) chose its cut and starting positions, from which r²SCAN relaxed it. A reconstruction may have been missed, and no other thickness was tried.", "The values leave out spin–orbit coupling."], "caution": "Some of these results are doubtful; see the notes after them.", "structure": {"cell": {"a": 12.332, "b": 3.787, "c": 18.867, "beta": 102.6}, "sites": [["W", "1a", 0, 0, 0], ["W", "2m", 0.0021, 0, 0.1938], ["W", "2m", 0.0788, 0, 0.6238], ["W", "2m", 0.2171, 0, 0.4663], ["W", "2m", 0.2586, 0, 0.785], ["W", "2m", 0.2816, 0, 0.9601], ["W", "2m", 0.3044, 0, 0.2903], ["W", "2m", 0.3911, 0, 0.6497], ["W", "2m", 0.4688, 0, 0.1448], ["O", "1b", 0, 0.5, 0], ["O", "2m", 0.0321, 0, 0.1028], ["O", "2m", 0.0717, 0, 0.3996], ["O", "2m", 0.0922, 0, 0.7337], ["O", "2m", 0.1212, 0, 0.5386], ["O", "2m", 0.1444, 0, 0.2457], ["O", "2m", 0.1581, 0, 0.9992], ["O", "2m", 0.1706, 0, 0.8612], ["O", "2m", 0.2434, 0, 0.6768], ["O", "2m", 0.2782, 0, 0.3841], ["O", "2m", 0.3384, 0, 0.5501], ["O", "2m", 0.3602, 0, 0.1945], ["O", "2m", 0.3715, 0, 0.8822], ["O", "2m", 0.3934, 0, 0.045], ["O", "2m", 0.4121, 0, 0.7638], ["O", "2m", 0.4583, 0, 0.3355], ["O", "2n", 0.0051, 0.5, 0.8053], ["O", "2n", 0.083, 0.5, 0.6294], ["O", "2n", 0.2176, 0.5, 0.4677], ["O", "2n", 0.2583, 0.5, 0.7843], ["O", "2n", 0.2852, 0.5, 0.9574], ["O", "2n", 0.3032, 0.5, 0.2855], ["O", "2n", 0.3877, 0.5, 0.6523], ["O", "2n", 0.4764, 0.5, 0.1422]], "relaxed_in": "r²SCAN", "starting_structure": "a calculated one from the Materials Project", "slab": {"atoms": 64, "thickness_A": 12.0, "surface_cell": {"a": 3.79, "b": 18.87, "gamma": 90.0}}}, "values": {"surface_energy_J_per_m2": 0.86, "work_function_eV": 4.56, "tensile_surface_stress_averaged_over_directions_N_per_m": 1.8, "outer_atoms_move_out_from_slab_middle_A": {"O": -0.59}}, "ground_state": {"method": "r²SCAN", "program": "dft", "energy_above_hull_meV_per_atom": 0, "magnetic_order": "none", "kind_of_order_is_decided_in_this_method": false}, "notes_on_the_results": {"notes": ["Relaxing forms new W–O bonds of 1.95 Å in place of severed ones.", "It moves O atoms by up to 1.4 Å, so the values are of a face that has rearranged, and may no longer end as it was cut.", "In r²SCAN+U (U = 3 eV on W) the crystal is a metal. Here it's relaxed and cut without the U, which our slabs keep only for closed shells, or for magnets with a clear gap. The slab's d or f electrons may still have settled in other orbitals than the crystal's, which isn't checked directly.", "Another cut of this face gives 0.96 J/m².", "The remaining notes are on the crystal's structure and ground state.", "The magnetic order is undecided, since the lowest states are too close to rank with confidence.", "The ground state's Fermi level lies about 1.0 eV above a gap of about 1.5 eV, with 8 electrons between them for every 64 atoms."]}, "run_times": {"this_property": ["The learned potential PET-OMat, first guess at the structure, which DFT may not use (64 atoms): 26 s on 4 vCPUs (AMD EPYC).", "The learned potential PET-OMat, screening and relaxations of candidate slabs, 4 runs: from 3.5 min (at most 112 atoms, 1 face) to 31 min (at most 200 atoms, 10 faces) on 16 vCPUs (AMD EPYC), summing to 42 min.", "r²SCAN relaxation in a fixed cell, 4 runs (cell with vacuum): from 89 s (64 atoms, 20 k-points, 9 steps) to 7.9 min (128 atoms, 20 k-points, 17 steps) on 16 vCPUs (AMD EPYC), summing to 13 min.", "r²SCAN single point, 7 runs: from 51 s (64 atoms, 45 k-points, cell with vacuum) to 2.2 min (64 atoms, 270 k-points) on 16 vCPUs (AMD EPYC), summing to 11 min.", "Together these used 18 vCPU-hours.", "These runs were for 4 cuts of its faces together."]}}